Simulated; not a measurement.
{"formula": "CaMgSe2", "space_group": "R-3m", "property": "point defect", "of": {"defect": "Ca on Mg's site"}, "method": {"name": "HSE06 supercell at one k-point, with the atoms held where r²SCAN left them after a search in PBEsol, and corrected for its size", "program": "VASP 6.6.1, with our DFT code for the band gap and the permittivities, and pydefect 0.10.1 for the correction"}, "notes": ["Charges from +2 to −2 were calculated, in a supercell of 48 atoms whose images lie 10.7 Å apart. There, at one mean-value k-point, away from Γ, VASP relaxed 14 defect structures with PBEsol, and then, with r²SCAN, the best at each charge that the defect held. A relaxation stops, often at its first step in the second functional, once it is predicted to gain under 4 meV more in the first or 8 meV in the second, and that gain is counted. One that runs out of steps may have up to 50 meV left. The size correction (after Kumagai and Oba) uses a static permittivity of 13.6 to 13.7 by axis.", "VASP then ran HSE06 on one of the defect's structures and on the perfect cell, with the atoms held. Those are the states that were stable in r²SCAN or might become so, and the hybrid hasn't tested any other charge. The valence-band top is the perfect cell's highest level, moved by r²SCAN's step from its k-point to the true top, and the gap of 3.4 eV is HSE06's by our DFT code.", "An electron that might trap itself beside it wasn't sought. Only the nearest neighbours are listed, so longer bonds may be left out.", "The remaining notes are on the crystal's structure and ground state.", "The gap in r²SCAN is typically 20 to 30% too narrow, by our tests."], "caution": "Some of these results are doubtful; see the notes after them.", "values": {"host_band_gap_eV": 3.37, "stable_charges": [0], "transition_levels": []}, "structure": {"cell": {"a": 4.034, "c": 19.771}, "sites": [["Ca", "3a", 0, 0, 0], ["Mg", "3b", 0, 0, 0.5], ["Se", "6c", 0, 0, 0.2433]], "relaxed_in": "r²SCAN", "starting_structure": "a calculated one from the Alexandria database"}, "ground_state": {"method": "r²SCAN", "program": "our DFT code", "energy_above_hull_meV_per_atom": 27, "magnetic_order": "none"}, "notes_on_the_results": {"notes": ["The defect is neutral at every Fermi level, with no level found in the gap. No positive state was found to be stable in the gap. No negative state was found to be stable in the gap.", "Counting from the valence-band top, the study from r²SCAN's energies, in the same gap, has no level in the gap.", "At a charge of 0, it has 6 Se at 2.88 Å, where Mg had 6 Se at 2.78 Å.", "HSE06 often makes so wide a gap too narrow, by a few tenths of an eV or, in the widest, by over 2 eV, so levels may lie further from one edge or both than is given, and one just inside the true gap may be missed."], "on_the_method": {"known_error": "This sort of defect wasn't checked systematically, but donors' levels deeper than 0.1 eV were 0.3 eV from measured ones on average, and anion vacancies' 0.5 eV."}}, "run_times": {"this_property": ["Our DFT code, r²SCAN single point (4 atoms, 108 k-points): 3 s on 4 vCPUs (Intel Xeon).", "Our DFT code, HSE06 single point (4 atoms, 108 k-points): 6 s on 16 vCPUs (Intel Xeon).", "Our DFT code, r²SCAN single point with band energies (4 atoms, 196 k-points, bands at 4 k-points): 4 s on 4 vCPUs (Intel Xeon).", "Our DFT code, r²SCAN DFPT Γ-point phonons, permittivity and Born charges with their ground state (4 atoms, 108 k-points, further k-points of its own for the field's response): 26 s on 4 vCPUs (AMD EPYC).", "pydefect, finite-size charge corrections, 12 runs: 1 to 3 s each on 4 vCPUs (AMD EPYC), summing to 25 s.", "Its runs, timed or not, include those on the perfect crystal, and the semilocal search for the defect's structures."]}}